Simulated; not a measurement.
{"formula": "Pd2InGa", "space_group": "P4/mmm", "property": "plasma frequency and Fermi velocity", "method": {"name": "r²SCAN", "program": "The DFT code and BoltzTraP2 26.3.1", "known_error": "In our tests on 28 metals, its plasma frequencies missed the measured ones by 13% in the median and were mostly too high, most of all in the magnets Fe and FeSn, at 1.7 and 2.6 times the measured."}, "notes": ["BoltzTraP2 interpolated the bands from 720 irreducible k-points. The sums over the Fermi surface are at 300 K, without spin–orbit coupling. The plasma frequency is Drude's, unscreened. All electrons are taken to have one mean free path λ, which isn't calculated. Correlations that make electrons heavier are left out."], "structure": {"cell": {"a": 3.088, "c": 6.708}, "sites": [["Pd", "2g", 0, 0, 0.2808], ["In", "1c", 0.5, 0.5, 0], ["Ga", "1d", 0.5, 0.5, 0.5]], "relaxed_in": "r²SCAN", "starting_structure": "a calculated one from the Alexandria database"}, "values": {"plasma_frequency_eV": 7.24, "rms_fermi_velocity_1e5_m_per_s": 9.78, "resistivity_times_mean_free_path_1e-16_ohm_m2": 9.51, "lowest_plasma_frequency_eV": 6.7, "highest_plasma_frequency_eV": 7.5, "resistivity_times_mean_free_path_along_best_axis_1e-16_ohm_m2": 8.75, "resistivity_times_mean_free_path_along_worst_axis_1e-16_ohm_m2": 11.5}, "ground_state": {"method": "r²SCAN", "program": "dft", "energy_above_hull_meV_per_atom": 49, "magnetic_order": "none"}, "notes_on_the_results": {"notes": ["The plasma frequency is 7.50 eV in the ab plane and 6.70 along c, with a root mean square of 7.24. On their own k-mesh, these sums have 0.34 states per eV and atom at the Fermi level.", "The resistivity times λ is 8.75 × 10⁻¹⁶ Ω m² in the ab plane and 11.5 along c, with a harmonic mean of 9.51.", "The remaining notes are on the crystal's structure and ground state.", "Another structure of this formula, one from Alexandria in space group P6_3/mmc, lies 38 meV per atom below the crystal."]}, "run_times": {"this_property": ["r²SCAN single point with band energies, 5 runs (4 atoms, 648 k-points): from 8 s (bands at 126 k-points) to 14 s (bands at 320 k-points) on 4 vCPUs (Intel Xeon), summing to 57 s.", "BoltzTraP2, band interpolation and Boltzmann transport, 3 runs (4 atoms, 4 bands): from 7 s (126 irreducible k-points) to 11 s (720 irreducible k-points) on 4 vCPUs (AMD EPYC), summing to 26 s.", "Together these used 5.5 vCPU-minutes."]}}